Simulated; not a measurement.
{"subject": "Diffusion of one Al adatom on Os(0001)", "series": ["Adatoms on Os(0001), in which the adatom changes", "Al adatoms on metals' close-packed faces, in which the substrate's metal changes"], "substrate": "The cell has Os₆₄ and one adatom, in 10.92 × 10.92 Å at 60°, and is 22.0 Å high. It was cut from the hcp crystal (a = 2.731 Å in r²SCAN+rVV10, and r²SCAN+rVV10's c/a of 1.578), with close-packed rows along x, and its lowest 32 atoms are held. The clean slab was relaxed in each semilocal method, also from one random shake, which found nothing lower by over 0.02 eV. No other reconstruction was tried, whatever the real face does.", "method": {"r²SCAN+rVV10": "Plane-wave PAW in the DFT code, with a cutoff of 570 eV (the middle of a smooth one), 3 × 3 k-points centred on Γ, Gaussian smearing of 0.15 eV extrapolated to zero, and a dipole correction. Sites and saddles were run without spin, unless a test of each found a lower magnetic state. Each site and saddle is converged to 0.03 eV/Å on DFT's own forces, and each saddle's DFT curvature along its path is negative or nearly zero, unless a doubt says otherwise. Forces had an SCF tolerance of 1e-6 eV an atom, which is looser than the default. Each energy had the default, and the program's search for lower electronic states.", "PBEsol": "Converged in the same way at its own lattice constant (-0.1%), with a cutoff of 420 eV. Its points began at r²SCAN+rVV10's, and it had no search of its own for other sites or paths.", "RPBE": "Converged in the same way at its own lattice constant (+1.2%), with a cutoff of 420 eV. Its points began at r²SCAN+rVV10's, and it had no search of its own for other sites or paths.", "search": "The learned potential PET-MAD-S v1.6.0, corrected to this case's 15 r²SCAN+rVV10 points, proposed the structures. From 6 unlike places it found 2 sites and traced 2 paths between sites, and 4 exchanges with one surface atom, of which DFT followed the lowest if it came within about 0.6 eV of the hops. Every energy here is DFT's, but which sites a saddle joins, and the stability of each point in other directions, rest on that corrected potential. An exchange that DFT didn't follow can still end far below the adatom's lowest site.", "left_out": "The energies have no zero-point or thermal part, and no spin–orbit coupling. The cell is neutral, and the surface has no defects but those named."}, "known_errors": ["Against 87 measured barriers on flat faces, mostly of metals, r²SCAN+rVV10's median error is 26% (0.08 eV), more often too high than too low, which misses our mark of 20%. Between cases that share an adatom or a substrate and differ by over 0.1 eV, it has the right order in 169 of 186 pairs, with a mean error of 47% of the mean difference. The measurements have errors too, and those of different laboratories sometimes differ severalfold. On the 67 that all three have, the median errors are 25% in r²SCAN+rVV10, 26% in PBEsol and 19% in RPBE.", "Against 26 measured adsorption energies of metal atoms, nearly all on metals, r²SCAN+rVV10's median error is 26% (0.53 eV; always guessing the measured median gives 15%), and it binds too strongly in 21. That misses our mark of 10%.", "A harder search from other starts, begun on another potential, was made for 24 random cases of this sort. It changed none of 31 barriers by over 0.03 eV, and 2 more had a value in only one of the searches. Rearranged structures are only met by chance, and it met one over 0.1 eV below the usual search's lowest in 1 of those cases. In one its lowest site was 1.6 eV (20%) higher.", "In 15 random cases on flat metals, two more layers with a finer k-mesh and more vacuum changed barriers by a mean of 0.01 eV (2% of their mean size) and at most 0.03 eV, and adsorption energies by a mean of 0.04 eV (1% or less of their mean size) and at most 0.14 eV. In 1 case the larger cell gave no barrier. In one more the two cells' lowest sites were unlike structures, 2.8 eV apart.", "In 11 random cases on flat metals, a wider cell changed barriers by a mean of 0.01 eV (3% of their mean size) and at most 0.07 eV, and adsorption energies by a mean of 0.04 eV (1% of their mean size) and at most 0.11 eV. In one more the two cells' lowest sites were unlike structures, 1.1 eV apart."], "meanings": "An adsorption energy is from the clean slab and the free atom, and is negative where the atom binds. A barrier for hopping is the highest saddle on the lowest route that was found from the adatom's lowest site to a copy of it, less that site's energy. A structure counts as rearranged, and not as a site, if an atom of the slab has left its place, or if the adatom lies over 2 Å below where it would touch the slab from above (by covalent radii).", "energies_eV": {"barrier for hopping, in the easiest direction": {"r²SCAN+rVV10": 0.278, "PBEsol": 0.246, "RPBE": 0.233}, "adsorption energy": {"r²SCAN+rVV10": -4.572, "PBEsol": -4.54, "RPBE": -3.79}}, "agreement_between_methods": ["The barrier for hopping spans 0.045 eV among these 3 methods, or 18% of their mean size.", "The adsorption energy spans 0.782 eV among these 3 methods, or 18% of their mean size.", "They agree on the sign of each energy that more than one of them gives."], "rates_per_second": {"about": "At 25, 100, 250 and 400 °C, for crossing one copy of that saddle from the site that its barrier counts from, by transition-state theory with no tunnelling or recrossing. Every method takes r²SCAN+rVV10's prefactors, which treat the adatom alone, on a held slab, as a quantum harmonic oscillator. The prefactors haven't been checked against measurements, and an error of 0.1 eV in a barrier changes a rate 49-fold at 25 °C and 5.6-fold at 400 °C.", "hopping, in the easiest direction": {"prefactor": "4.4e12, 4.4e12, 4.3e12, 4.3e12 (from vibrations of 5.5, 5.5 and 9.9 THz at the site, and 7.0 and 9.7 THz across the saddle)", "r²SCAN+rVV10": "8.8e7, 7.7e8, 9.1e9, 3.6e10", "PBEsol": "3.0e8, 2.1e9, 1.9e10, 6.2e10", "RPBE": "5.1e8, 3.1e9, 2.5e10, 7.8e10", "fastest_over_slowest": "5.8, 4.1, 2.7, 2.2"}}, "routes_in_r²SCAN+rVV10": {"barrier for hopping, in the easiest direction": "Routes of this height span the whole plane. On the corrected potential one of them has 2 moves, of 1.6 and 1.6 Å, and advances by (-1.4, -2.4) Å."}, "sites_and_saddles_in_r²SCAN+rVV10": {"lowest site": {"place": "an hcp hollow (above an atom of the second layer)", "nearest_neighbours_A": "3 Os at 2.49", "height_over_the_clean_slab's_outermost_atom_A": 1.87, "most_displaced_atom_of_the_slab": "Os, by 0.11 Å", "adatom's_Bader_charge_e": 1.35, "adatom's_Hirshfeld_moment_muB": 0.0, "change_in_the_work_function_eV": -0.51, "atoms_around_the_adatom_A": "Al 0.00 0.00 0.00; Os 1.45 -0.84 -1.84; Os 0.00 1.68 -1.84; Os -1.45 -0.84 -1.84; Os 2.75 1.59 -1.87; Os 0.00 -3.17 -1.87; Os -2.75 1.59 -1.87; Os 0.00 0.00 -3.95"}, "saddle of the hop": {"energy_over_the_lowest_site_eV": 0.278, "place": "0.2 Å from a bridge", "nearest_neighbours_A": "2 Os at 2.43, 1 Os at 2.90", "height_over_the_clean_slab's_outermost_atom_A": 1.94, "most_displaced_atom_of_the_slab": "Os, by 0.11 Å", "adatom's_Bader_charge_e": 1.25, "adatom's_Hirshfeld_moment_muB": 0.0, "change_in_the_work_function_eV": -0.54, "adatom's_rough_share_of_the_motion_along_the_path": 0.97, "atoms_around_the_adatom_A": "Al 0.00 0.00 0.00; Os -1.47 0.20 -1.92; Os 1.47 0.20 -1.92; Os 0.00 -2.18 -1.91; Os 0.00 2.59 -1.92; Os 2.74 -2.17 -1.95; Os -2.74 -2.17 -1.95; Os 0.00 0.99 -4.03"}, "other site 1": {"energy_over_the_lowest_site_eV": 0.208, "place": "an fcc hollow (above no atom of the second layer)", "nearest_neighbours_A": "3 Os at 2.50", "height_over_the_clean_slab's_outermost_atom_A": 1.91, "most_displaced_atom_of_the_slab": "Os, by 0.08 Å", "adatom's_Bader_charge_e": 1.31, "adatom's_Hirshfeld_moment_muB": 0.0, "change_in_the_work_function_eV": -0.54, "atoms_around_the_adatom_A": "Al 0.00 0.00 0.00; Os 0.00 -1.65 -1.88; Os -1.43 0.83 -1.88; Os 1.43 0.83 -1.88; Os -2.74 -1.58 -1.92; Os 2.74 -1.58 -1.92; Os 0.00 3.17 -1.92"}}, "clean_surface": {"work_function_eV": {"r²SCAN+rVV10": 5.48, "PBEsol": 5.47, "RPBE": 5.2}, "top_layer's_d_band_centre_from_the_Fermi_level_eV": {"r²SCAN+rVV10": {"Os": -1.7}}}, "free_atom": {"moment_muB": {"r²SCAN+rVV10": 1.0, "PBEsol": 1.0, "RPBE": 1.0}}, "run_times": ["r²SCAN+rVV10 relaxation of a bulk metal in the DFT code (2 atoms): 18 s on 8 vCPUs (AMD EPYC).", "r²SCAN+rVV10 relaxation of a clean slab (64 atoms): 483 s on 16 vCPUs (AMD EPYC).", "search for sites and paths on the learned potential PET-MAD-S v1.6.0 (65 atoms): 118 s on 8 vCPUs (Intel Xeon).", "r²SCAN+rVV10 single points that steer the search in the DFT code, 2 runs (65 atoms): 11 to 17 s each on one H100.", "search for sites and paths on the learned potential PET-MAD-S v1.6.0, corrected to the DFT points so far, 2 runs (65 atoms): 116 to 156 s each on 8 vCPUs (Intel Xeon).", "r²SCAN+rVV10 points that settle a minimum, and its search for lower states, in the DFT code, 2 runs (65 atoms): 59 to 64 s each on one H100.", "r²SCAN+rVV10 points that settle a saddle, and its search for lower states, in the DFT code (65 atoms): 68 s on one H100.", "r²SCAN+rVV10 single point of a clean slab, with the search for lower states, in the DFT code (64 atoms): 1,715 s on 16 vCPUs (Intel Xeon).", "r²SCAN+rVV10 states of a free atom in the DFT code (1 atoms): 332 s on 8 vCPUs (AMD EPYC).", "r²SCAN+rVV10 single points for the adatom's vibrations in the DFT code, 2 runs (65 atoms): 26 to 27 s each on one H100.", "PBEsol relaxation of a bulk metal in the DFT code (2 atoms): 9 s on 8 vCPUs (AMD EPYC).", "PBEsol relaxation of a clean slab, 2 runs (64 atoms): 23 to 319 s each on 16 vCPUs (AMD EPYC).", "PBEsol single point of a clean slab, with the search for lower states, in the DFT code (64 atoms): 318 s on 16 vCPUs (AMD EPYC).", "PBEsol states of a free atom in the DFT code (1 atoms): 65 s on 8 vCPUs (AMD EPYC).", "PBEsol points that settle a minimum, and its search for lower states, in the DFT code, 2 runs (65 atoms): 28 to 31 s each on one H100.", "PBEsol points that settle a saddle, and its search for lower states, in the DFT code (65 atoms): 39 s on one H100.", "RPBE relaxation of a bulk metal in the DFT code (2 atoms): 9 s on 8 vCPUs (AMD EPYC).", "RPBE relaxation of a clean slab, 2 runs (64 atoms): 32 to 323 s each on 16 vCPUs (AMD EPYC).", "RPBE single point of a clean slab, with the search for lower states, in the DFT code (64 atoms): 361 s on 16 vCPUs (AMD EPYC).", "RPBE states of a free atom in the DFT code (1 atoms): 41 s on 8 vCPUs (AMD EPYC).", "RPBE points that settle a minimum, and its search for lower states, in the DFT code, 2 runs (65 atoms): 27 to 28 s each on one H100.", "RPBE points that settle a saddle, and its search for lower states, in the DFT code (65 atoms): 40 s on one H100."]}